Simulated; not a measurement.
{"formula": "GdCuSnSe2S", "space_group": "Cmcm", "property": "electric field gradients and quadrupole couplings", "method": {"name": "r²SCAN", "program": "dft", "known_error": "In our tests on 74 crystals, none a known magnet or with a U, 83 quadrupole couplings lay typically 10% from the measured ones, but small ones can be far off, and in four salts with nearly degenerate d orbitals Fe's Mössbauer splittings were mostly 1.6 to 3 times too large."}, "notes": ["The gradients are for atoms at rest. Vzz is the tensor's principal value of largest size. A coupling is the size of eQVzz/h, for the isotope's tabulated quadrupole moment Q (Stone, IAEA, INDC(NDS)-0833, 2021).", "Spin–orbit coupling is left out, which can move the gradients at and beside Gd and Sn. In our tests it moved some heavy elements' by next to nothing, and Bi's in Bi₂Se₃ by over half.", "The gradient at Gd is less sure than the known error says: in our tests on three metals, Gd's was 0.4 to 1.6 times the measured one.", "The gradients are those of the magnetic state, whose order, uneven filling of the orbitals or slight distortion can give a site a gradient or an asymmetry that the structure's symmetry forbids. Where it makes a site's atoms differ, the largest is given. An NQR line leaves out the hyperfine field of that order, which would split it.", "The remaining notes are on the crystal's structure and ground state.", "The gap in r²SCAN is typically 20 to 30% too narrow, by our tests.", "r²SCAN can choose the wrong magnetic order, or give one to a crystal that really has none."], "caution": "Some of these results are doubtful; see the notes after them.", "values": {"sites": {"Gd": {"Vzz_1e21_V_per_m2": -5.45, "asymmetry": 0.25, "isotope": "155Gd", "quadrupole_coupling_size_MHz": 167, "highest_NQR_line_MHz": 84.5}, "Cu": {"Vzz_1e21_V_per_m2": 0.74, "asymmetry": 0.34, "Vzz_axis": "along c", "isotope": "63Cu", "quadrupole_coupling_size_MHz": 3.96, "highest_NQR_line_MHz": 2.02}, "Sn": {"Vzz_1e21_V_per_m2": -4.35, "asymmetry": 0.25}, "Se": {"Vzz_1e21_V_per_m2": 3.79, "asymmetry": 0.96}, "S": {"Vzz_1e21_V_per_m2": -6.27, "asymmetry": 0.67, "isotope": "33S", "quadrupole_coupling_size_MHz": 10.5, "highest_NQR_line_MHz": 5.65}}}, "structure": {"cell": {"a": 3.996, "b": 13.317, "c": 10.367}, "sites": [["Gd", "4a", 0, 0, 0], ["Cu", "4c", 0, 0.4764, 0.25], ["Sn", "4c", 0, 0.7493, 0.25], ["Se", "8f", 0, 0.3548, 0.0717], ["S", "4c", 0, 0.0739, 0.25]], "relaxed_in": "r²SCAN", "starting_structure": "a calculated one from the Open Quantum Materials Database"}, "ground_state": {"method": "r²SCAN", "program": "dft", "energy_above_hull_meV_per_atom": 66, "magnetic_order": "antiferromagnetic"}, "notes_on_the_results": {"notes": ["By Löwdin's projections, Cu's d orbitals hold 9.77 electrons, and dxy + dx²−y² − (dxz + dyz)/2 − dz² is +0.02, with z along the axis of Vzz. These counts move charge from anions to cations, so they compare only between sites with like neighbours, and to about 0.03 electron. A positive imbalance makes Vzz more positive, but uneven p orbitals, which aren't counted, often outweigh it.", "Where the asymmetry is near 1, Vzz's sign and axis say little."]}, "run_times": {"this_property": ["r²SCAN single point with electric field gradients (12 atoms, 180 k-points, spin-polarised): 68 s on 16 vCPUs (Intel Xeon).", "r²SCAN single point (12 atoms, 180 k-points, spin-polarised): 77 s on 16 vCPUs (Intel Xeon).", "Together these used 39 vCPU-minutes."]}}